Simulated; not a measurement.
{"what": "The least recoil energy that knocks O off a surface, as in sputtering and in the ion step of plasma atomic layer etching", "surface": "fluorinated monoclinic HfO₂(-111), with 18.3 F per nm²", "kick": "It's given to the O atom, along the outward normal.", "series": "Other records change the material, its ending, the modifier, its coverage, the kicked atoms or the angle.", "method": "Born–Oppenheimer molecular dynamics in plane-wave PAW DFT, with r²SCAN in VASP, a cutoff of 400 eV and no dipole correction. It has Γ alone, Gaussian smearing of 0.08 eV, whose free energy it follows, and the PAW files F, Hf_pv and O.", "search": "The kicked atoms are given one common velocity, and the rest start still, at 0 K. Velocity Verlet moves them on VASP's forces, with no thermostat and a time step that keeps each move under about 0.1 Å. As bonds stretch, the electrons are solved again from spin-polarised starts, and a lower state is taken. A trial near the threshold then goes back to about where that state became the lower. The energy that it still gains is added to the outward motion of the kicked atoms and their ligands. A trial ends once the leading atom has turned back, or has come clear, with whatever it carries, by 2.5 Å more than the covalent radii's sum and at least 4 Å, or by 0.8 Å less once it's over the whole slab and pulled by under 0.2 eV/Å. One that does neither in 1.6 ps or 700 steps, or that nears the slab's next image, counts as not leaving. One that is clear counts as leaving if it has energy to spare. That is its kinetic energy along the normal, less the binding that remains and the numerical drift of the total energy, of which a hot molecule, or one with atoms that weren't kicked, is charged only its rise's share. The binding comes from the slab and the fragment calculated apart, each neutral and as it stands. Kicks are tried until one that takes it off and one that doesn't lie within 6%. That assumes that a stronger kick never does less, which can fail where the atom runs into others or can take them with it. Where that seemed likely, a weaker kick was tried too.", "limits": "This is one site and one direction, and counts only the first flight. What leaves is taken to be neutral, and the electrons stay in their lowest state that was found. Their total spin is free to change, which a real flight may be too quick for, and would then cost more. There are no vibrations, which would spread the threshold, and no spin–orbit coupling, which would lower it for a heavy open-shell atom. It isn't the ion energy at which sputtering begins, since an ion passes on only part of its energy, and that has to be turned outwards.", "check_against_measurements": "Three thresholds in r²SCAN were checked against electron-beam damage. A threshold's largest part is the energy to free an atom, which was checked by 24 elements' cohesive energies, without zero-point or spin–orbit terms. In r²SCAN those are a mean of 0.36 eV (6%) off, and the differences between elements 0.51 eV (25%), of which 94% have the right sign. The three thresholds meet the marks that were set beforehand, and those differences miss theirs, of 20%. Neither check has a surface of this sort, so it's unchecked.", "slab": "Hf₃₆F₄₈O₄₈, over 131 Å². The slab was cut from the bulk crystal, with 3 trilayers, of which the lowest is held. Some of the top layer's O were each exchanged for two F, at places that were sought with the learned potential PET-MAD and ranked in r²SCAN+rVV10. That layer is an oxyfluoride, with about a quarter of the F below the surface. Its back has the same ending, which is held too. A search found a rearranged form of the unmodified surface that r²SCAN+rVV10 puts 1.99 eV a cell lower, which wasn't used. Its lattice is r²SCAN+rVV10's, from our DFT code. Its free atoms were relaxed in r²SCAN in VASP, to a largest force of 0.04 eV/Å.", "threshold_in_r²SCAN": {"eV": 18.6, "between_eV": [18.17, 18.95], "found": "as the middle of those two kicks, to within 2.1%", "the_O_leaves_just_above_it_as": "O", "ratio_to_the_frozen_removal_energy": 1.93}, "the_kicked_atoms": {"about": "In r²SCAN, before the kick. Bonds are judged by distance, up to 1.25 times the covalent radii's sum, but none is counted between a compound's cations, and only one for an H on a non-metal. Bader's charges scatter by about 0.1 e between like atoms.", "kicked_mass_Da": 16.0, "depth_of_the_O_under_the_highest_atom_Å": 2.94, "bonds_to_the_rest_Å": {"O–Hf": [2.07, 2.18, 2.2, 2.23]}, "in_the_way": "Going straight, a kicked O would pass 1.02 Å from F 126. They're 2.63 Å apart at rest, and their covalent radii sum to 1.23. So it probably has to squeeze past, and the threshold may not be a measure of its bonds alone.", "Bader_charges_e": {"the_kicked_O": -1.32, "mean_of_the_atoms_that_hold_it": {"Hf": 2.68}}, "the_slab's_gap_on_these_k_points_eV": 5.45}, "frozen_removal_energy": {"about": "The energy to take the kicked atoms far away with every atom frozen, theirs and the slab's, as single points on the r²SCAN structure. The slab and the free atoms are each neutral, and each the lowest that a few starting spins led to. The other methods start from r²SCAN's electronic states, and only rVV10 has long-range dispersion. Nothing relaxes, so it's more than a desorption energy.", "eV": {"r²SCAN": 9.63, "r²SCAN+rVV10": 9.76, "PBEsol": 9.84, "RPBE": 8.66, "HSE06": 9.24}, "the_methods": "agree that it costs energy", "spread_eV": 1.18, "spread_%_of_r²SCAN's": 12.2, "moments_in_r²SCAN_μB": {"free O": 2, "the slab that is left": 0.0}}, "trials_in_r²SCAN": [{"kick_eV": 13.78, "outcome": "the O turned back", "after_fs": 42, "steps_calculated": 34, "highest_rise_Å": 2.05, "gained_by_changes_of_spin_state_eV": 0.02, "drift_of_the_total_energy_%_of_the_kick": 0.7}, {"kick_eV": 17.22, "outcome": "the O turned back", "after_fs": 70, "steps_calculated": 51, "highest_rise_Å": 3.03, "gained_by_changes_of_spin_state_eV": 0.05, "drift_of_the_total_energy_%_of_the_kick": 0.8}, {"kick_eV": 18.17, "outcome": "the O turned back", "after_fs": 85, "steps_calculated": 57, "highest_rise_Å": 3.44, "gained_by_changes_of_spin_state_eV": 0.02, "drift_of_the_total_energy_%_of_the_kick": 0.6}, {"kick_eV": 18.95, "outcome": "O leaves", "after_fs": 148, "steps_calculated": 92, "highest_rise_Å": 5.62, "kinetic_energy_along_the_normal_eV": 0.28, "binding_that_remains_eV": 0.03, "spare_eV": 0.12, "gained_by_changes_of_spin_state_eV": 0.04, "drift_of_the_total_energy_%_of_the_kick": 0.7}, {"kick_eV": 19.77, "outcome": "O leaves", "after_fs": 66, "steps_calculated": 69, "highest_rise_Å": 4.82, "kinetic_energy_along_the_normal_eV": 2.0, "binding_that_remains_eV": 0.14, "spare_eV": 1.76, "gained_by_changes_of_spin_state_eV": 0.08, "drift_of_the_total_energy_%_of_the_kick": 0.5}, {"kick_eV": 21.52, "outcome": "O leaves", "after_fs": 51, "steps_calculated": 63, "highest_rise_Å": 5.21, "kinetic_energy_along_the_normal_eV": 6.24, "binding_that_remains_eV": 0.12, "spare_eV": 6.04, "gained_by_changes_of_spin_state_eV": 0.08, "drift_of_the_total_energy_%_of_the_kick": 0.4}], "the_slowest_flight_that_left": {"about": "In r²SCAN, after the kick of 18.95 eV. The rise, the kinetic energy and the pull are along the normal, for the centre of mass of the kicked atoms with any ligands that hung on them, less any that have broken away. Their moment is that within the PAW spheres, which hold only part of it.", "columns": ["fs", "rise_Å", "kinetic_energy_eV", "the_cell's_potential_energy_eV", "pull_back_eV_per_Å", "moment_μB"], "rows": [[3.61, 0.54, 17.37, 1.59, 5.48, 0.0], [7.53, 1.07, 13.09, 5.62, 10.58, 0.0], [11.42, 1.51, 8.26, 9.23, 9.85, 0.27], [17.45, 2.02, 4.51, 9.95, 5.05, 0.29], [24.92, 2.5, 2.66, 10.55, 2.6, 1.03], [35.44, 3.02, 1.56, 13.4, 1.69, 1.27], [48.35, 3.51, 0.9, 15.18, 1.08, 1.35], [66.13, 4.01, 0.49, 16.13, 0.56, 1.45], [89.08, 4.51, 0.34, 14.82, 0.16, 1.57], [115.1, 5.01, 0.3, 13.39, 0.05, 1.57], [142.24, 5.52, 0.28, 14.88, 0.02, 1.57]], "hardest_pull_eV_per_Å": 11.63, "at_a_rise_of_Å": 1.25, "as_O_comes_clear": {"angle_from_the_normal_deg": 56, "kinetic_energy_of_its_sideways_motion_eV": 0.59, "kinetic_energy_of_the_slab_eV": 3.33, "largest_move_of_an_atom_of_the_slab_Å": 1.33}}, "least_energy_of_a_particle_that_could_give_the_kick": {"about": "By the kinematics of one elastic head-on collision, from the r²SCAN threshold. They hold only for one direct hit from behind the atom, as by an electron that has crossed a thin foil, and aren't thresholds for a plasma's ions.", "an_ion_eV": {"He": 29.0, "Ne": 18.8, "Ar": 22.7, "Kr": 34.5, "Xe": 47.9}, "an_electron_keV": 121.0}, "tests_of_the_method": {"The frozen removal energy in r²SCAN on a shifted 2×2 mesh": {"eV": 9.64, "difference_eV": 0.01, "difference_%": 0.1}}, "structure": {"about": "In Å, with atoms counted from 0.", "cell": [[11.87, 0.0, 0.0], [-4.945, 11.033, 0.0], [0.0, 0.0, 24.8]], "symbols": ["F", "F", "F", "F", "F", "F", "F", "F", "F", "F", "F", "F", "F", "F", "F", "F", "F", "F", "Hf", "Hf", "Hf", "O", "O", "O", "Hf", "Hf", "Hf", "Hf", "Hf", "Hf", "F", "F", "F", "Hf", "Hf", "Hf", "F", "F", "F", "O", "O", "O", "O", "O", "O", "O", "O", "O", "O", "O", "O", "O", "O", "O", "O", "O", "O", "Hf", "Hf", "Hf", "O", "O", "O", "Hf", "Hf", "Hf", "Hf", "Hf", "Hf", "O", "O", "O", "Hf", "Hf", "Hf", "O", "O", "O", "O", "O", "O", "O", "O", "O", "O", "O", "O", "O", "O", "O", "O", "O", "O", "F", "F", "F", "Hf", "Hf", "Hf", "F", "F", "F", "Hf", "Hf", "Hf", "Hf", "Hf", "Hf", "O", "O", "O", "Hf", "Hf", "Hf", "F", "F", "F", "F", "F", "F", "F", "F", "F", "F", "F", "F", "F", "F", "F", "F", "F", "F"], "positions": [[-1.868, 9.308, 2.0], [3.736, 5.632, 2.0], [9.338, 1.95, 2.002], [0.893, 5.012, 2.549], [6.496, 1.331, 2.55], [7.156, 8.689, 2.55], [2.478, 2.904, 2.79], [3.136, 10.257, 2.793], [8.741, 6.584, 2.793], [-0.059, 2.375, 2.91], [6.208, 6.051, 2.912], [0.603, 9.726, 2.913], [7.902, 3.656, 3.112], [2.297, 7.333, 3.113], [-3.308, 11.009, 3.113], [10.588, 0.273, 3.436], [4.982, 3.952, 3.436], [-0.624, 7.63, 3.437], [-1.566, 9.832, 3.786], [9.644, 2.478, 3.787], [4.039, 6.155, 3.787], [4.238, 0.622, 3.831], [-1.368, 4.301, 3.831], [4.898, 7.978, 3.832], [0.721, 3.875, 4.045], [6.986, 7.552, 4.046], [6.326, 0.195, 4.047], [3.796, 2.488, 4.232], [4.457, 9.844, 4.234], [-1.809, 6.166, 4.234], [2.743, 4.551, 4.499], [8.348, 0.873, 4.5], [-2.862, 8.229, 4.502], [1.144, 7.705, 4.713], [6.749, 4.027, 4.713], [0.484, 0.349, 4.714], [1.806, 2.053, 4.871], [8.072, 5.729, 4.874], [2.467, 9.407, 4.875], [5.873, 2.157, 4.941], [0.267, 5.835, 4.941], [6.533, 9.512, 4.942], [-0.677, 2.062, 5.205], [5.588, 5.74, 5.205], [-0.017, 9.419, 5.206], [8.494, 3.226, 5.455], [2.889, 6.904, 5.455], [-2.716, 10.583, 5.456], [4.469, 10.261, 6.17], [3.808, 2.905, 6.169], [-1.797, 6.584, 6.17], [6.596, 0.2, 6.484], [0.991, 3.877, 6.484], [7.257, 7.554, 6.485], [0.873, 7.608, 6.806], [0.213, 0.253, 6.807], [6.478, 3.93, 6.806], [5.502, 1.972, 7.085], [6.162, 9.327, 7.086], [-0.103, 5.65, 7.085], [4.214, 0.418, 7.277], [4.874, 7.773, 7.277], [-1.392, 4.096, 7.277], [0.363, 9.666, 7.291], [5.968, 5.988, 7.291], [-0.297, 2.311, 7.291], [-2.677, 10.824, 7.507], [2.928, 7.146, 7.507], [8.533, 3.468, 7.507], [-1.582, 9.04, 7.524], [9.629, 1.684, 7.524], [4.023, 5.362, 7.523], [8.345, 0.133, 7.71], [2.74, 3.81, 7.71], [-2.865, 7.488, 7.71], [2.419, 9.207, 7.982], [1.759, 1.852, 7.982], [8.024, 5.529, 7.982], [7.246, 1.907, 8.312], [-3.964, 9.262, 8.313], [1.641, 5.584, 8.313], [4.438, 2.87, 8.631], [5.097, 10.225, 8.632], [-1.168, 6.548, 8.632], [0.395, 9.901, 9.341], [-0.265, 2.545, 9.34], [6.0, 6.222, 9.34], [2.647, 0.048, 9.597], [8.912, 3.725, 9.597], [3.307, 7.403, 9.597], [3.025, 10.978, 9.847], [2.365, 3.623, 9.846], [-3.241, 7.301, 9.846], [0.177, 0.048, 9.953], [6.442, 3.725, 9.953], [0.837, 7.403, 9.952], [2.148, 9.115, 10.067], [7.753, 5.437, 10.066], [1.488, 1.76, 10.067], [5.505, 1.213, 10.33], [6.165, 8.568, 10.329], [-0.101, 4.891, 10.329], [4.446, 3.282, 10.566], [5.106, 10.638, 10.567], [-1.159, 6.96, 10.567], [-3.688, 9.247, 10.772], [7.522, 1.892, 10.773], [1.917, 5.57, 10.771], [9.608, 1.47, 10.954], [4.003, 5.148, 10.953], [-1.603, 8.826, 10.953], [-1.416, 3.291, 11.014], [4.85, 6.969, 11.014], [-0.756, 10.647, 11.014], [3.248, 1.825, 11.345], [-2.357, 5.503, 11.345], [3.908, 9.18, 11.345], [1.006, 9.496, 11.666], [0.347, 2.141, 11.666], [6.611, 5.818, 11.666], [-2.889, 10.723, 11.902], [8.322, 3.368, 11.902], [2.716, 7.045, 11.901], [5.754, 2.876, 12.011], [6.415, 10.23, 12.011], [0.149, 6.554, 12.01], [7.364, 0.771, 12.271], [8.024, 8.124, 12.269], [1.759, 4.448, 12.268], [5.161, 7.492, 12.792], [-1.102, 3.815, 12.791], [4.501, 0.137, 12.792]], "held_atoms": [0, 1, 2, 3, 4, 5, 6, 7, 8, 9, 10, 11, 12, 13, 14, 15, 16, 17, 18, 19, 20, 21, 22, 23, 24, 25, 26, 27, 28, 29, 30, 31, 32, 33, 34, 35, 36, 37, 38, 39, 40, 41, 42, 43, 44, 45, 46, 47], "kicked_atoms": [90], "direction_of_the_kick": [0, 0, 1], "moves_of_over_0.2_Å_by_the_end_of_the_trial_at_18.95_eV": {"O 78": [0.06, -0.05, -0.23], "O 86": [0.01, -0.2, 0.0], "O 88": [0.22, 0.12, -0.06], "O 90": [3.06, -2.12, 5.62], "F 94": [0.1, -0.21, 0.06], "F 99": [0.02, 0.13, 0.33], "Hf 103": [-0.05, 0.05, 0.21], "Hf 106": [-0.11, 0.2, 0.64], "O 108": [-0.15, 0.14, 0.12], "F 115": [0.02, 0.19, 0.15], "F 116": [-0.27, 0.27, 0.21], "F 121": [-0.29, 0.51, -0.17], "F 122": [-0.2, 0.22, 0.05], "F 123": [-0.02, 0.26, 0.21], "F 126": [0.63, -0.17, 1.16], "F 129": [-0.04, -0.26, 0.09], "F 130": [0.12, 0.13, -0.15]}}, "run_times": ["r²SCAN relaxation in VASP (132 atoms): 915 s on 32 vCPUs (AMD EPYC).", "single point in VASP (r²SCAN), 7 runs (131 to 132 atoms): 212 to 1,182 s each on 32 vCPUs (AMD EPYC, Intel Xeon).", "single points of a free atom or molecule in VASP, in several spin states (r²SCAN) (1 atoms): 37 s on 16 vCPUs (AMD EPYC).", "a leg of a r²SCAN trajectory in VASP, 22 runs (132 atoms): 374 to 5,963 s each on 32 vCPUs (AMD EPYC, Intel Xeon).", "single points in VASP (r²SCAN, r²SCAN+rVV10, PBEsol, RPBE), 2 runs (131 to 132 atoms): 307 to 1,367 s each on 32 vCPUs (AMD EPYC, Intel Xeon).", "single points of a free atom or molecule in VASP, in several spin states (r²SCAN, r²SCAN+rVV10, PBEsol, RPBE) (1 atoms): 45 s on 16 vCPUs (AMD EPYC).", "r²SCAN single point in VASP, with Bader's charges by critic2 (132 atoms): 245 s on 32 vCPUs (AMD EPYC).", "single points in VASP (r²SCAN, HSE06), 2 runs (131 to 132 atoms): 1,082 to 1,484 s each on 32 vCPUs (AMD EPYC).", "single points of a free atom or molecule in VASP, in several spin states (r²SCAN, HSE06) (1 atoms): 55 s on 16 vCPUs (AMD EPYC)."]}